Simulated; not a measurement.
{"formula": "Cu3VS4", "space_group": "P-43m", "property": "Seebeck coefficient against doping and temperature", "of": {"carriers": "electrons"}, "method": {"name": "Boltzmann equation at a constant relaxation time, on HSE06's bands with spin–orbit coupling", "program": "The DFT code and BoltzTraP2 26.3.1", "known_error": "In our only tests with gaps over 1 eV in r²SCAN, on three oxides and TiCoSb, whose gaps reach 2.2 eV, it fell short of all 14 measured coefficients, typically by a third. Our tests had bands that were fitted to HSE06's levels at fewer k-points."}, "notes": ["Each mass is that of one parabolic band with as many electrons and the same conductivity or Seebeck coefficient.", "While one sign of carrier conducts, the coefficient depends on how the relaxation time changes with energy, and not on its length. The second set of values has scattering in proportion to the density of states, which in doped crystals missed measurements by more, nearly always falling short, and sometimes had the wrong sign.", "Doping only moves the Fermi level in the static crystal's bands, which is crude at 10²¹ per cm³. Phonon drag and polarons are left out, and whether the crystal can be so doped or so heated isn't calculated.", "The remaining notes are on the crystal's structure and ground state.", "r²SCAN puts Cu's and Ag's filled d levels too high, so such a compound's gap is typically 0.6 to 1.1 eV too narrow, and can close."], "caution": "Some of these results are doubtful; see the notes after them.", "structure": {"cell": {"a": 5.375}, "sites": [["Cu", "3c", 0, 0.5, 0.5], ["V", "1b", 0.5, 0.5, 0.5], ["S", "4e", 0.2632, 0.2632, 0.2632]], "relaxed_in": "r²SCAN", "starting_structure": "a measured one from the Crystallography Open Database"}, "values": {"net_doping_per_cm3": [1e+18, 1e+19, 1e+20, 1e+21], "seebeck_coefficient_microvolt_per_K": {"300 K": [-674, -476, -282, -112], "600 K": [-766, -568, -371, -183], "900 K": [-821, -622, -425, -232]}, "seebeck_coefficient_with_scattering_by_density_of_states_microvolt_per_K": {"300 K": [-618, -420, -226, -58], "600 K": [-703, -505, -307, -118], "900 K": [-758, -560, -362, -169]}, "conductivity_over_relaxation_time_1e18_per_ohm_m_s": {"300 K": [0.013, 0.13, 1.3, 11], "600 K": [0.0096, 0.096, 0.95, 8.4], "900 K": [0.0069, 0.069, 0.69, 6.3]}, "undoped_seebeck_coefficient_microvolt_per_K": {"900 K": 771}, "undoped_seebeck_coefficient_with_scattering_by_density_of_states_microvolt_per_K": {"900 K": 1043}, "undoped_conductivity_over_relaxation_time_1e18_per_ohm_m_s": {"900 K": 6.5e-05}, "undoped_carriers_of_each_sign_per_cm3": {"900 K": 1800000000000000.0}, "fermi_level_above_the_conduction_band_bottom_eV": {"300 K": [-0.14, -0.08, -0.02, 0.07], "600 K": [-0.34, -0.23, -0.1, 0.03], "900 K": [-0.58, -0.4, -0.22, -0.03]}, "conductivity_mass_in_electron_masses": {"300 K": [2.1, 2.1, 2.2, 2.5], "600 K": [2.9, 2.9, 3.0, 3.3], "900 K": [4.1, 4.1, 4.1, 4.5]}, "seebeck_mass_in_electron_masses": {"300 K": [4.1, 4.1, 4.1, 4.2], "600 K": [4.1, 4.1, 4.1, 4.1], "900 K": [4.2, 4.2, 4.2, 4.2]}, "highest_power_factor_over_relaxation_time_1e10_W_per_m_K2_s": {"300 K": 15, "600 K": 28, "900 K": 34}, "doping_at_that_power_factor_per_cm3": {"300 K": 6e+20, "600 K": 1e+21, "900 K": 1e+21}, "seebeck_coefficient_at_that_power_factor_microvolt_per_K": {"300 K": -147, "600 K": -183, "900 K": -232}, "gap_of_these_bands_eV": 2.01}, "ground_state": {"method": "r²SCAN", "program": "dft", "energy_above_hull_meV_per_atom": 0, "magnetic_order": "none"}, "notes_on_the_results": {"notes": ["HSE06's levels were calculated at every k-point. A rough fit to them, from r²SCAN's bands, served only to choose the first of those k-points.", "The bands have a gap of 2.01 eV, against a gap of 1.16 eV in r²SCAN with spin–orbit coupling.", "Within 0.3 eV of their bottom, the conduction bands have minima at X (3 valleys), at Γ (one valley, 0.15 eV higher) and at a point near k = (0.5, 0.5, 0.08) (6 valleys, 0.20 eV higher). Here k is in the reciprocal axes of the conventional cell. Valleys with a barrier of under 15 meV between them count as one. Where two bands cross, the interpolation can make the crossing look like a valley.", "The sums count the calculated bands' states within 1.2 eV of the band edges, with BoltzTraP2's limit on the Fermi function's argument (fd._FD_XMAX) set to 60. For the second set, our script finds the mean squared velocity at each energy in bins of 0.005 meV, on up to eight randomly shifted k-meshes.", "BoltzTraP2 interpolated the bands from 91 k-points that symmetry leaves distinct, and misses further points near the edges by about 1 meV. As a check, the sums were repeated with those further points in the interpolation, with other random shifts. That changes the given tables of Seebeck coefficients and conductivities by 1% or less, with a coefficient's size taken as at least 86 μV/K and at most 500.", "The undoped values hang on the gap, and the coefficient above all on the assumption that electrons and holes have the same relaxation time. At 900 K they hold only for a perfect crystal, since a real one's defects can outnumber so few carriers. At 300 and 600 K so few carriers cross the gap that they aren't given.", "The highest power factor is sought among the dopings of 10¹⁷ to 10²¹ per cm³ that give the coefficient the carriers' own sign, and leave the Fermi level within 0.5 eV of the gap. At 600 and 900 K it is still rising at one of those limits."]}, "run_times": {"this_property": ["r²SCAN+SOC single point with band energies, 5 runs (8 atoms, 54 k-points): from 14 s (bands at 4 k-points) to 22 s (bands at 19 k-points) on 4 vCPUs (AMD EPYC), summing to 95 s.", "r²SCAN+SOC single point with band energies (8 atoms, 54 k-points, bands at 76 k-points): 23 s on 16 vCPUs (AMD EPYC).", "Gaussian-process model of a hybrid's correction to the bands, 4 runs: 1 to 3 s each on 4 vCPUs (Intel Xeon), summing to 8 s.", "HSE06+SOC single point with band energies, 4 runs (8 atoms, 3×3×3 k-mesh, light settings): from 1.9 min (bands at 17 k-points) to 40 min (bands at 131 k-points) on 16 vCPUs, summing to 48 min.", "BoltzTraP2, band interpolation and Boltzmann transport, 2 runs (8 atoms, 16 bands): 31 s (91 irreducible k-points) and 32 s (131 irreducible k-points) on 4 vCPUs (AMD EPYC).", "BoltzTraP2, band interpolation and search for valleys (8 atoms, 16 bands, 91 irreducible k-points): 4 s on 4 vCPUs (AMD EPYC).", "Together these used 13 vCPU-hours."]}}